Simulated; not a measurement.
{"material": "amorphous Hf₀.₇B₀.₃O₁.₈₅ on GaP", "family": "amorphous insulators on silicon, germanium and other cubic channels", "design": {"channel": "GaP", "host": "Hf", "guest": "B", "share": 0.3, "nitrogen": 0}, "what": "one cell of amorphous Hf₀.₇B₀.₃O₁.₈₅", "formula": "Hf28B12O74", "method": "Quenched from the melt with the learned potential PET-MAD, which also gave the vibrations, and relaxed with its cell in r²SCAN (our DFT code). The gap with vibrations is from one snapshot, so its difference from the gap at rest is noisy. A gap is at Γ. It passes over one filled level for every 20 anions, and up to as many empty ones that are spread over fewer than ten atoms. The optical permittivity is from r²SCAN in VASP.", "check_against_measurements": {"summary": "This method failed its check, against internal photoemission from one group on 12 channels and photoemission from seven groups on silicon. Between channels, a change in the insulator's conduction edge over the channel's valence edge was 0.68 eV off (root mean square), where 0.5 was allowed and predicting no change gives 0.70. A change of insulator was 0.69 eV off for electrons, against 0.64, and 0.87 for holes, against 0.92. Without silica, both were about twice as far off as predicting no change. Against internal photoemission, the conduction edges of insulators other than silica lay 0.5 eV too low on silicon, on average, and 0.5 eV too high on germanium. Barriers for holes were 0.7 eV too high on average, and Al₂O₃'s and HfO₂'s on silicon 0.9 to 2.3 eV too high. Nine of the alloy channels weren't compared, SiGe among them. The channel's gap, which the barrier for electrons subtracts, is unchecked, as are the density, the permittivity and the bonds.", "properties": {}}, "caveats": ["By our own rule, a cell is partly crystallised if its cations' strongest Bragg peak is over half a perfect crystal's. Glassy ones have 0.15 to 0.4 of it, and some lie between.", "The hybrid's gaps of these glasses can miss those of real films by about 2 eV either way. Silica's is 9.9 eV against a measured 8.9 (Afanas'ev and Stesmans, 2000)."], "quench_ps": 14.1, "partly_crystallised": false, "density_g_cm3": 7.08, "optical_permittivity_zz": 3.594, "gap_ev": {"r2scan": 4.749, "hse06": 5.881, "dielectric_dependent_pbe0": 6.916, "dielectric_dependent_pbe0_with_vibrations": 6.503}, "cations": {"B": {"anions_around": 3.0, "median_bond_angstrom": 1.367}, "Hf": {"anions_around": 6.179, "median_bond_angstrom": 2.106}}, "largest_force_left_ev_angstrom": 0.054, "structure_from_learned_potential": {"lattice_angstrom": [[11.419, 0.0, 0.0], [0.0, 11.419, 0.0], [0.0, 0.0, 11.419]], "sites_fractional": [["B", 0.5743, 0.6535, 0.1744], ["O", 0.2673, 0.1158, 0.2052], ["O", 0.487, 0.9914, 0.9102], ["O", 0.2115, 0.7665, 0.5389], ["O", 0.3978, 0.6326, 0.5915], ["O", 0.7972, 0.3441, 0.1084], ["B", 0.8256, 0.4101, 0.006], ["B", 0.1807, 0.706, 0.4424], ["O", 0.6067, 0.5594, 0.1087], ["Hf", 0.647, 0.3531, 0.4833], ["O", 0.3857, 0.1573, 0.0102], ["O", 0.0788, 0.2854, 0.553], ["Hf", 0.9287, 0.3434, 0.2439], ["Hf", 0.632, 0.8903, 0.494], ["O", 0.6791, 0.9958, 0.1352], ["O", 0.5418, 0.5441, 0.7751], ["O", 0.5147, 0.2299, 0.4526], ["Hf", 0.5761, 0.8985, 0.0414], ["O", 0.0623, 0.3014, 0.1416], ["O", 0.1186, 0.5996, 0.4726], ["Hf", 0.2458, 0.9399, 0.1539], ["B", 0.4363, 0.1075, 0.1106], ["O", 0.1928, 0.482, 0.6426], ["O", 0.5721, 0.349, 0.6611], ["B", 0.2115, 0.0196, 0.6262], ["Hf", 0.3071, 0.7957, 0.91], ["O", 0.734, 0.4424, 0.9412], ["O", 0.1776, 0.7314, 0.3298], ["O", 0.6777, 0.9476, 0.3417], ["O", 0.6033, 0.7617, 0.1375], ["O", 0.2327, 0.1256, 0.6867], ["O", 0.0432, 0.6004, 0.8115], ["O", 0.9755, 0.1266, 0.9341], ["O", 0.5388, 0.8182, 0.6961], ["Hf", 0.3294, 0.0704, 0.8594], ["Hf", 0.8061, 0.6662, 0.5945], ["O", 0.6666, 0.8647, 0.8864], ["O", 0.6645, 0.7029, 0.4888], ["O", 0.5094, 0.4752, 0.4899], ["Hf", 0.1724, 0.4124, 0.4781], ["Hf", 0.1231, 0.6461, 0.6704], ["O", 0.5706, 0.3707, 0.2799], ["Hf", 0.4225, 0.2771, 0.3005], ["O", 0.9504, 0.9468, 0.8218], ["O", 0.0733, 0.8863, 0.1546], ["O", 0.1713, 0.9965, 0.3331], ["Hf", 0.5858, 0.9967, 0.7651], ["B", 0.7342, 0.9847, 0.2401], ["O", 0.9457, 0.0129, 0.4839], ["O", 0.9695, 0.7414, 0.6279], ["B", 0.9962, 0.854, 0.062], ["Hf", 0.9251, 0.1884, 0.5142], ["Hf", 0.0537, 0.2794, 0.9561], ["Hf", 0.0556, 0.5849, 0.9809], ["O", 0.4526, 0.1309, 0.7435], ["Hf", 0.1942, 0.3052, 0.7207], ["O", 0.9437, 0.791, 0.3393], ["O", 0.7737, 0.8603, 0.6055], ["Hf", 0.697, 0.4377, 0.7556], ["Hf", 0.4101, 0.1459, 0.568], ["B", 0.2454, 0.0919, 0.3211], ["O", 0.3084, 0.1522, 0.4023], ["Hf", 0.9889, 0.9518, 0.3213], ["O", 0.2367, 0.953, 0.9768], ["O", 0.7608, 0.2266, 0.5138], ["O", 0.3365, 0.3899, 0.7987], ["O", 0.1122, 0.9615, 0.6347], ["O", 0.2166, 0.2178, 0.8916], ["O", 0.4683, 0.7468, 0.9334], ["O", 0.3109, 0.9856, 0.5634], ["O", 0.9313, 0.9457, 0.0238], ["O", 0.4658, 0.8196, 0.4715], ["O", 0.5023, 0.1748, 0.1818], ["O", 0.2869, 0.3968, 0.3495], ["O", 0.7862, 0.4073, 0.3735], ["O", 0.7519, 0.6345, 0.7601], ["Hf", 0.3628, 0.8127, 0.6237], ["O", 0.8707, 0.5378, 0.2482], ["O", 0.222, 0.6592, 0.9932], ["Hf", 0.1946, 0.435, 0.1903], ["Hf", 0.616, 0.3923, 0.1096], ["O", 0.0476, 0.3393, 0.7964], ["O", 0.9409, 0.4347, 0.9864], ["O", 0.5137, 0.3604, 0.979], ["O", 0.7177, 0.0983, 0.788], ["O", 0.7951, 0.2895, 0.7578], ["O", 0.9467, 0.2084, 0.3414], ["O", 0.9913, 0.7438, 0.0205], ["O", 0.7443, 0.4867, 0.5937], ["O", 0.0752, 0.5709, 0.1613], ["O", 0.259, 0.7133, 0.7584], ["O", 0.429, 0.9855, 0.1265], ["B", 0.9512, 0.0087, 0.9234], ["Hf", 0.5074, 0.6436, 0.4442], ["O", 0.181, 0.4261, 1.0], ["O", 0.3024, 0.576, 0.1697], ["O", 0.3252, 0.317, 0.5792], ["O", 0.8507, 0.0095, 0.2456], ["Hf", 0.3452, 0.3337, 0.9721], ["O", 0.8805, 0.5882, 0.4435], ["Hf", 0.0151, 0.6362, 0.3146], ["B", 0.8333, 0.5151, 0.3602], ["Hf", 0.9394, 0.9302, 0.6533], ["B", 0.2804, 0.6677, 0.1042], ["O", 0.5161, 0.6382, 0.2771], ["O", 0.8914, 0.1169, 0.679], ["O", 0.3292, 0.9133, 0.773], ["O", 0.0608, 0.4324, 0.3357], ["B", 0.8012, 0.172, 0.7432], ["O", 0.557, 0.0231, 0.5823], ["O", 0.3175, 0.7818, 0.1192], ["Hf", 0.4297, 0.4627, 0.6592], ["Hf", 0.6011, 0.7129, 0.8189], ["O", 0.3425, 0.3449, 0.1475]]}, "structure_after_r2scan": {"lattice_angstrom": [[11.463, 0.069, -0.217], [0.069, 10.968, -0.058], [-0.217, -0.058, 11.778]], "sites_fractional": [["B", 0.5975, 0.6527, 0.1848], ["O", 0.3401, 0.0955, 0.2724], ["O", 0.494, 0.0024, 0.9018], ["O", 0.2048, 0.742, 0.5483], ["O", 0.4093, 0.6349, 0.6081], ["O", 0.7957, 0.334, 0.0988], ["B", 0.8163, 0.407, 0.0013], ["B", 0.2182, 0.6678, 0.4556], ["O", 0.6572, 0.5502, 0.1524], ["Hf", 0.6392, 0.3515, 0.4734], ["O", 0.407, 0.1866, 0.9865], ["O", 0.0622, 0.2783, 0.5512], ["Hf", 0.9286, 0.319, 0.2335], ["Hf", 0.6223, 0.8939, 0.4914], ["O", 0.6757, 0.9936, 0.1396], ["O", 0.5461, 0.5338, 0.7845], ["O", 0.4958, 0.2234, 0.4463], ["Hf", 0.5774, 0.9005, 0.0326], ["O", 0.0546, 0.2898, 0.1287], ["O", 0.1317, 0.5777, 0.4389], ["Hf", 0.2611, 0.9573, 0.155], ["B", 0.4586, 0.1328, 0.0824], ["O", 0.1665, 0.4792, 0.6282], ["O", 0.5756, 0.343, 0.6542], ["B", 0.2039, 0.0203, 0.6339], ["Hf", 0.301, 0.795, 0.9007], ["O", 0.7254, 0.4279, 0.9296], ["O", 0.3063, 0.6655, 0.3869], ["O", 0.6589, 0.948, 0.3398], ["O", 0.6007, 0.7532, 0.1195], ["O", 0.2206, 0.1286, 0.697], ["O", 0.0535, 0.6274, 0.831], ["O", 0.9659, 0.1381, 0.9055], ["O", 0.5352, 0.8242, 0.7028], ["Hf", 0.33, 0.0811, 0.8568], ["Hf", 0.7898, 0.6612, 0.5821], ["O", 0.6698, 0.8621, 0.8893], ["O", 0.6444, 0.7047, 0.4929], ["O", 0.5007, 0.4749, 0.4921], ["Hf", 0.1789, 0.3794, 0.4706], ["Hf", 0.1126, 0.6434, 0.6797], ["O", 0.5662, 0.3717, 0.2914], ["Hf", 0.4195, 0.2729, 0.2929], ["O", 0.9472, 0.9387, 0.8156], ["O", 0.0805, 0.919, 0.1457], ["O", 0.1684, 0.0169, 0.3176], ["Hf", 0.5854, 0.0043, 0.7616], ["B", 0.7226, 0.9595, 0.2427], ["O", 0.9492, 0.0018, 0.4815], ["O", 0.96, 0.7268, 0.6215], ["B", 0.9962, 0.877, 0.0646], ["Hf", 0.9133, 0.1812, 0.504], ["Hf", 0.0469, 0.2898, 0.947], ["Hf", 0.0492, 0.5989, 0.9933], ["O", 0.4466, 0.1398, 0.7401], ["Hf", 0.1841, 0.3156, 0.7235], ["O", 0.0234, 0.7939, 0.3468], ["O", 0.7691, 0.8645, 0.5979], ["Hf", 0.702, 0.4362, 0.7466], ["Hf", 0.4039, 0.1497, 0.5707], ["B", 0.2504, 0.1002, 0.3479], ["O", 0.2544, 0.1846, 0.4325], ["Hf", 0.9921, 0.9665, 0.317], ["O", 0.2501, 0.9602, 0.9785], ["O", 0.7468, 0.2111, 0.5023], ["O", 0.3272, 0.4041, 0.8008], ["O", 0.1117, 0.95, 0.6434], ["O", 0.21, 0.2288, 0.895], ["O", 0.4633, 0.752, 0.9283], ["O", 0.2984, 0.9914, 0.5655], ["O", 0.9311, 0.9677, 0.0141], ["O", 0.4554, 0.8301, 0.4827], ["O", 0.5236, 0.2057, 0.1536], ["O", 0.2954, 0.3984, 0.3423], ["O", 0.7851, 0.3914, 0.368], ["O", 0.745, 0.6334, 0.7469], ["Hf", 0.3584, 0.8124, 0.6267], ["O", 0.8788, 0.5128, 0.2443], ["O", 0.2171, 0.6843, 0.0116], ["Hf", 0.192, 0.4302, 0.1945], ["Hf", 0.6157, 0.3829, 0.1251], ["O", 0.0446, 0.3645, 0.797], ["O", 0.9292, 0.4469, 0.988], ["O", 0.4886, 0.4238, 0.0193], ["O", 0.7264, 0.0987, 0.7813], ["O", 0.8081, 0.2914, 0.7439], ["O", 0.9369, 0.1701, 0.3269], ["O", 0.9811, 0.7576, 0.0403], ["O", 0.7416, 0.4795, 0.5815], ["O", 0.0811, 0.5809, 0.1743], ["O", 0.2589, 0.7062, 0.7587], ["O", 0.4373, 0.0112, 0.1051], ["B", 0.9464, 0.0142, 0.9082], ["Hf", 0.4766, 0.6451, 0.4321], ["O", 0.1685, 0.4409, 0.005], ["O", 0.3092, 0.5659, 0.1591], ["O", 0.3217, 0.324, 0.59], ["O", 0.8394, 0.9351, 0.2506], ["Hf", 0.3354, 0.365, 0.9752], ["O", 0.8588, 0.5964, 0.4222], ["Hf", 0.0091, 0.6237, 0.3197], ["B", 0.8273, 0.5028, 0.3478], ["Hf", 0.9377, 0.9223, 0.6489], ["B", 0.2816, 0.6753, 0.1178], ["O", 0.5388, 0.6528, 0.2821], ["O", 0.8904, 0.1103, 0.6648], ["O", 0.3247, 0.9181, 0.7721], ["O", 0.0647, 0.3955, 0.3275], ["B", 0.8083, 0.1691, 0.7334], ["O", 0.5517, 0.0303, 0.5863], ["O", 0.3139, 0.7892, 0.1611], ["Hf", 0.4357, 0.4626, 0.662], ["Hf", 0.5995, 0.7119, 0.818], ["O", 0.3101, 0.3088, 0.1428]]}, "run_times": ["r²SCAN and HSE06 on the channel's crystal in our DFT code (8 atoms): 15 s on 16 vCPUs (AMD EPYC).", "melt, quench and vibrations of the glass with PET-MAD, 6 runs (114 atoms): 2,538 to 2,713 s each on 4 vCPUs (AMD EPYC).", "r²SCAN relaxation of the glass in our DFT code, 6 runs (114 atoms): 170 to 969 s each on 16 vCPUs (AMD EPYC, Intel Xeon).", "levels of the glass in our DFT code, once with HSE06 and twice with dielectric-dependent PBE0, 6 runs (114 atoms): 505 to 909 s each on 16 vCPUs (AMD EPYC, Intel Xeon).", "melt and quench of the insulator on the channel with PET-MAD, 10 runs (214 atoms): 488 to 1,560 s each on 16 vCPUs (AMD EPYC, Intel Xeon).", "r²SCAN relaxation of the stack in our DFT code, 10 runs (214 atoms): 179 to 693 s each on 16 vCPUs (AMD EPYC, Intel Xeon)."]}